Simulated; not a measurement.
{"formula": "BaIrO3", "space_group": "R-3m", "property": "magnetic ground state among collinear orders", "method": {"name": "r²SCAN", "program": "The DFT code, and the DFT code for spin–orbit coupling, in r²SCAN's locally collinear form", "known_error": "On oxides and halides that come out as metals without a U in our tests, it told rightly whether a magnet has a net moment or is an antiferromagnet in 25 of 44, and gave moments to 32 of 38 that have no magnetic order. Its competing phases and elements may have used any of our builds. Put on one zero, their energies agreed within 0.13 meV per atom in nine of ten, but about one magnetic run in fifty ended in another state."}, "notes": ["The moments are spins alone, and a site's is that within a sphere whose radius is about 0.4 of its atom's shortest bond.", "A label such as Ir2 counts that element's sites, in the structure's order.", "The values with spin–orbit coupling rest on a further run, with no atom moved and the spins started along c. All the others leave it out.", "Without a U, r²SCAN can turn an insulating oxide or halide with moments into a metal.", "r²SCAN can give a metal moments that are too large, or that the real one lacks, and can choose the wrong order."], "caution": "Some of these results are doubtful; see the notes after them.", "values": {"magnetic_order": "antiferromagnetic", "kind_of_order_is_decided_in_this_method": false, "net_moment_μB_per_formula_unit": 0.0, "site_moments_μB": {"Ir2": [0.26, -0.26], "O1": [0.09, -0.09]}, "with_spin_orbit": {"sizes_of_spin_moments_μB": {"Ir": {"from": 0.0, "to": 0.1}}}, "without_it_on_the_same_k_points": {"sizes_of_spin_moments_μB": {"Ir": {"from": 0.0, "to": 0.26}}}, "list_of_orders": [{"order": "the ground state's order (spins opposed in all of the Ir2–Ir2 pairs at 5.03 Å)", "energy_meV_per_magnetic_atom": -0.5}, {"order": "parallel spins", "energy_meV_per_magnetic_atom": 0}, {"order": "no moments", "energy_meV_per_magnetic_atom": 12.1}]}, "measured": ["Measured on BaIrO3 (9-layer polytype, C2/m): saturation moment per atom 0.006 μB (5 K, magnetisation).", "Measured on BaIrO3 (9R, C2/m): saturation moment per atom 0.006 μB (single crystal, weak ferromagnetism, approximate, below Tc)."], "structure": {"cell": {"a": 5.782, "c": 21.794}, "sites": [["Ba", "3a", 0, 0, 0], ["Ba", "6c", 0, 0, 0.22], ["Ir", "3b", 0, 0, 0.5], ["Ir", "6c", 0, 0, 0.3846], ["O", "9e", 0.5, 0, 0], ["O", "18h", 0.1582, 0.8418, 0.5583]], "relaxed_in": "r²SCAN", "starting_structure": "a calculated one from the Alexandria database"}, "ground_state": {"method": "r²SCAN", "program": "The DFT code, and the DFT code for spin–orbit coupling, in r²SCAN's locally collinear form", "energy_above_hull_meV_per_atom": 17}, "notes_on_the_results": {"notes": ["The run with the coupling was started afresh, and also from larger moments. The starts ended within 0.1 meV per atom of each other, and the first is given.", "With spin–orbit coupling, Ir's spin density can point many ways within each atom, and r²SCAN has no unique form for that. The run with it takes the locally collinear form, which follows the spin's direction at each point. The gap and Ir's spin can depend strongly on that choice, and on the code. The projected form, which is the DFT code's default and takes only the spin along one axis, tends to give narrower gaps, and the multicollinear form wider ones. None is known to be the most accurate.", "The integral of the spin density's size, whatever its direction, is 0.15 μB per formula unit with the coupling and 0.41 without it.", "By their coarse meshes of k-points, the list's energies can be several meV off.", "The crystal lies 17 meV per atom above another structure of this formula, one from our own calculations in space group Pnma.", "Another structure of this formula, a measured one (COD 4124001) in space group C2/m, lies 6 meV per atom below the crystal.", "The magnetic order is undecided, since the lowest states are too close to rank with confidence. One of them has a net moment of 0.3 μB per formula unit, and the values are for another. Spins are parallel out to 4.02 Å, and opposed in all of the Ir2–Ir2 pairs at 5.03 Å and in none at 5.78 Å. The spins form (001) layers 2.2 to 5.0 Å apart, two up and two down. The pairs that O bridges at over 140° are Ir–O–Ir at 4.02 Å (180°), all parallel.", "This is the lowest state found from 14 collinear starts. The list's distances and energies, per magnetic atom, are from rougher runs with fewer k-points, on the structure relaxed from parallel spins. With the full k-points, and relaxed only where that promised a gain, this state lies 0.7 meV per magnetic atom below parallel spins. Relaxing this order promised next to no gain, so its structure is the one to which the parallel start relaxed. The atoms that count as magnetic here are 2/3 of the Ir.", "The Ir ions lie on a symmetry axis and, by a rough count from the net moment, may have their d level partly filled. Uniform strains that split it led to no clearly lower state, but no run started from a Jahn–Teller distortion that alternates from ion to ion. So r²SCAN could have missed a gap that needs such a distortion, or an order of the orbitals or charges."]}}